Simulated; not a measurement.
{"material": "amorphous La₂O₃", "defect": "Si in place of La", "method": "These results are calculated by density functional theory, in the hybrid HSE06 unless a key names another functional. The film is modelled by 6 periodic cells, with no surface, which were chosen from 9 for a low energy and a wide gap. First the learned potential PET-MAD-S 1.6 quenched them from the melt at about 400 K/ps, with springs to keep hot anions from pairing. r²SCAN then aged each by keeping whichever of over 100 local disturbances lowered it, and r²SCAN+rVV10 relaxed it to zero stress. Plain r²SCAN then relaxed its atoms once more. Each site is a random La atom of a cell. The film only relaxes about the defect, and isn't melted or annealed with it, so an impurity that was there during growth may be bonded otherwise. Our plane-wave PAW DFT code relaxed each charge at fixed volume and spin, first in r²SCAN (500 eV) from distorted starts and from the neighbouring charges' structures, and then in HSE06 (450 eV) from the best of those, at Γ. Spin–orbit coupling and zero-point motion are left out. Charged cells have Kumagai and Oba's correction, and vertical levels that of Gake et al., both in our own code, with the film's dielectric constants from perturbation theory in r²SCAN, at Γ in one to three of its cells.", "known_error": "In our tests, mostly on vacancies, H and main-group guests in oxides and nitrides, a site's thermodynamic level in HSE06 moved by 0.05 eV in VASP at the same structures (root mean square), by 0.2 in a cell four times as large, and by 0.2 with 60% more starts, which moved a mean of six sites by 0.1. Most hardly moved, and a few by 1 eV or more. Those starts moved HSE06's vertical levels by 0.4 eV, and formation energies in both HSE06 and r²SCAN by 0.2, apart from two sites in Si₃N₄. Where we compared them, HSE06's gaps of such cells lay from about 1.5 eV under measured ones (SiO₂ and AlN) to about 1 over (Nb₂O₅), so whether a level near an edge is in a real film's gap isn't settled.", "check_against_measurements": "In HSE06, eleven vertical levels in amorphous oxides were 0.9 eV from measured absorption, photoemission and detrapping energies (root mean square), which misses our bar of 0.6, though an absorption also has the attraction that these leave out. The error in a change was 1.2 eV, against 2.1 for predicting none. HSE06's thermodynamic levels in two silicate glasses failed against redox potentials in melts: under 80% of pairs were in order, and changes were worse than predicting none. A melt compensates each charge and these cells don't, and the errors follow the defect's charge, by about 1 eV for each unit.", "definitions": "A level is the Fermi level at which two relaxed charges are equal in energy, whatever barrier lies between them. A vertical level keeps the atoms of its first charge, and has no attraction between electron and hole. Each method's edges are its own highest filled and lowest empty levels of the same cell with nothing added. They can be tail states, and they and the film's own traps can lie on the miscoordinated atoms that a fast quench leaves. U is the level at which a charge gains an electron less that at which it loses one. It is given only at sites where every carrier is on or beside the defect, and the spin on the Si changes in both steps with no bond between anions made or broken, so its mean needn't be the difference of the mean levels. A carrier counts as spread if under about half of it lies in a sphere of 15 atoms' volume. So small a cell can't hold a shallow, hydrogen-like state. A state with no unpaired electron is spin-restricted. Each method has its own state of each charge, which is the lowest that it found, except that one with a spread carrier has to be 0.7 eV lower to count, and one with a carrier trapped elsewhere 0.5 eV. Charges that weren't tried can be lower, as the film itself can trap further carriers. A bond is any contact within 0.45 Å of the covalent radii's sum that no third atom bridges at over 80°. Formation energies have the Fermi level at the method's own valence edge, and exchange atoms with Si and double hcp La. They leave out what the glass itself gained, where undoing the defect shows a gain. If the Si held all the change, its formal valence would be the charge plus 3. An atom's spin or share is that in its Voronoi cell.", "charges_tried": ["+1", "0", "−1"], "site": "1 of 6", "place_angstrom": [5.02, 7.0, 1.94], "bonds_of_the_La_that_was_there_in_r2scan": "O at 2.29, O at 2.36, O at 2.39, O at 2.42, O at 2.50, O at 2.80 Å", "the_host_cells_atoms_by_number_of_bonds_in_r2scan": {"La": {"5": 2, "6": 22, "7": 17, "8": 1}, "O": {"3": 2, "4": 44, "5": 15, "6": 2}}, "structure_before_relaxing_made_from_the_r2scan_host": {"lattice_angstrom": [[12.027, 0.23, 0.23], [0.225, 12.414, -0.317], [0.245, -0.328, 12.133]], "positions_angstrom": {"La1": [8.21, 11.82, 6.51], "La2": [6.06, 0.1, 10.28], "La3": [2.31, 11.12, 9.7], "La4": [4.23, 10.18, 3.52], "La5": [5.82, 3.58, 11.82], "La6": [10.24, 11.91, 10.28], "La7": [8.06, 4.83, 2.61], "La8": [2.68, 5.59, 10.48], "La9": [1.64, 2.22, 10.28], "La10": [10.46, 7.85, 5.32], "La11": [8.44, 8.94, 8.68], "La12": [3.69, 0.41, 1.14], "La13": [8.68, 6.9, 11.78], "La14": [6.08, 7.59, 5.55], "La15": [1.89, 1.33, 4.78], "La16": [4.69, 2.47, 7.89], "La17": [1.86, 6.72, 3.96], "La18": [10.92, 2.04, 8.06], "La19": [7.89, 3.05, 5.91], "La20": [10.48, 9.98, 0.78], "La21": [12.02, 8.44, 9.94], "La22": [5.65, 0.74, 4.33], "La23": [10.21, 0.74, 4.25], "La24": [6.44, 10.21, 0.36], "La25": [6.69, 5.4, 8.74], "La26": [4.8, 11.11, 6.89], "La27": [12.77, 10.44, 3.64], "La28": [10.15, 3.08, 11.61], "La29": [11.16, 4.2, 4.68], "La30": [8.05, 9.98, 3.64], "La31": [2.45, 8.18, 7.1], "La32": [12.13, 0.87, 1.32], "La33": [2.09, 3.74, 1.67], "La34": [11.43, 6.48, 1.63], "La35": [10.75, 5.68, 8.29], "La36": [7.64, 1.15, 1.41], "La37": [1.79, 4.49, 6.97], "La38": [4.96, 8.41, 9.93], "La39": [-0.36, 10.62, 6.63], "La40": [4.68, 4.27, 4.52], "La41": [2.13, 8.89, 0.52], "O42": [6.67, 15.31, 3.55], "O43": [10.18, 0.83, 12.66], "O44": [6.18, 3.08, 9.66], "O45": [8.02, 11.68, 11.45], "O46": [12.71, 5.19, 3.24], "O47": [3.74, 9.72, 8.36], "O48": [10.08, 10.51, 5.04], "O49": [8.19, 8.41, 5.53], "O50": [3.61, -0.27, 5.23], "O51": [4.93, 5.98, 10.16], "O52": [11.24, 11.61, 2.31], "O53": [4.13, 9.05, 5.65], "O54": [0.99, 9.72, 8.24], "O55": [7.79, 3.27, 0.75], "O56": [0.81, 8.76, 5.38], "O57": [8.37, 9.17, 1.33], "O58": [9.26, 3.05, 3.93], "O59": [9.66, 4.15, 6.99], "O60": [2.84, 3.67, 8.86], "O61": [6.36, 1.2, 6.61], "O62": [0.34, 0.31, 9.21], "O63": [3.15, 6.08, 5.79], "O64": [12.26, -0.14, 5.5], "O65": [0.18, 1.83, 3.12], "O66": [6.65, 5.93, 0.74], "O67": [6.82, 10.91, 8.23], "O68": [5.76, 1.3, 12.34], "O69": [12.46, 2.97, 6.36], "O70": [11.65, 3.73, 9.54], "O71": [9.92, 6.11, 3.69], "O72": [10.47, 8.05, 7.76], "O73": [12.19, 3.25, 0.33], "O74": [6.25, 5.93, 3.83], "O75": [5.4, -0.7, 2.39], "O76": [9.75, 11.13, 8.1], "O77": [3.37, 2.08, 2.91], "O78": [2.57, 8.07, 10.4], "O79": [2.37, 11.26, 1.96], "O80": [3.37, 2.91, 5.96], "O81": [1.17, 6.3, 8.57], "O82": [11.95, 6.03, 6.03], "O83": [6.0, 8.74, 3.21], "O84": [3.52, 5.35, 2.78], "O85": [7.18, 8.46, 10.69], "O86": [1.92, 6.2, 12.65], "O87": [3.96, 0.41, 8.9], "O88": [8.23, 12.45, 3.33], "O89": [9.57, 5.42, 0.74], "O90": [2.79, 8.46, 2.81], "O91": [9.47, 1.61, 9.86], "O92": [2.41, 12.83, 11.41], "O93": [6.44, 10.93, 5.06], "O94": [6.06, 4.38, 6.74], "O95": [6.32, 7.57, 7.95], "O96": [8.83, 6.16, 9.56], "O97": [11.71, 8.67, 2.54], "O98": [3.4, 3.55, 11.76], "O99": [4.47, 8.76, 0.38], "O100": [9.95, 9.49, 10.46], "O101": [0.57, 10.22, 11.31], "O102": [11.13, 7.52, 11.95], "O103": [4.73, -1.43, 11.38], "O104": [9.4, 1.2, 6.42], "Si105": [5.02, 7.0, 1.94]}}, "gap_in_hse06_ev": 4.92, "gap_in_r2scan_ev": 3.86, "levels": [{"charges": "+1/0", "above_valence_edge_in_hse06_ev": 4.23, "below_conduction_edge_in_hse06_ev": 0.69, "above_valence_edge_in_r2scan_ev": 3.42, "notes_on_hse06": ["Here a carrier lies mainly on the film's atoms beyond the defect's first neighbours at charge 0, in a trap that the film has anyway or that the defect made."]}, {"charges": "0/−1", "above_valence_edge_in_hse06_ev": 3.93, "below_conduction_edge_in_hse06_ev": 0.99, "above_valence_edge_in_r2scan_ev": 3.18, "notes_on_hse06": ["Here a carrier lies mainly on the film's atoms beyond the defect's first neighbours at charge 0, in a trap that the film has anyway or that the defect made."]}, {"charges": "+1/−1", "above_valence_edge_in_hse06_ev": 4.08, "below_conduction_edge_in_hse06_ev": 0.84, "above_valence_edge_in_r2scan_ev": 3.3}], "vertical_levels": [{"from_charge": "−1", "to_charge": "0", "above_valence_edge_in_hse06_ev": 1.76, "below_conduction_edge_in_hse06_ev": 3.17}], "states_in_hse06": [{"charge": "+1", "unpaired_electrons": 0, "lowest_of_the_charges_tried_at_fermi_levels": "below 4.08 eV", "formation_energy_in_r2scan_ev": -0.98, "correction_included_in_hse06_ev": -0.11, "bonds_of_the_added_Si": "O at 1.64, O at 1.66, O at 1.66, O at 1.67 Å", "unpaired_electrons_tried_in_either_method": [0], "starts": {"HSE06": 1, "r²SCAN": 12}, "largest_force_ev_per_angstrom": 0.02, "relaxed_positions_of_atoms_that_moved_over_0.15_angstrom": {"La3": [2.73, 10.8, 9.9], "La4": [4.42, 10.06, 3.56], "La6": [10.21, 12.18, 10.19], "La7": [8.06, 4.87, 2.78], "La8": [2.79, 5.39, 10.38], "La9": [1.47, 2.02, 10.16], "La10": [10.59, 7.83, 5.62], "La11": [8.6, 9.17, 8.79], "La13": [8.62, 6.83, 11.97], "La14": [6.38, 7.52, 5.69], "La15": [1.91, 1.31, 4.55], "La16": [4.54, 2.29, 7.77], "La17": [2.2, 7.01, 3.92], "La18": [10.74, 2.14, 7.97], "La19": [7.75, 3.1, 5.84], "La20": [10.58, 10.04, 0.63], "La25": [6.95, 4.91, 8.76], "La26": [4.9, 10.97, 6.87], "La27": [12.67, 10.59, 3.61], "La28": [10.01, 3.29, 11.56], "La29": [11.26, 4.32, 4.58], "La30": [8.31, 9.98, 3.66], "La33": [1.84, 3.83, 1.48], "La34": [11.4, 6.63, 1.7], "La35": [10.59, 5.58, 8.53], "La38": [5.27, 7.97, 9.83], "La39": [-0.12, 10.83, 6.77], "La41": [2.24, 8.54, 0.53], "O42": [6.53, 15.26, 3.5], "O43": [10.11, 0.99, 12.58], "O44": [5.99, 2.67, 9.72], "O46": [12.97, 5.48, 3.35], "O47": [4.06, 9.42, 8.38], "O48": [10.23, 10.62, 4.94], "O49": [8.37, 8.58, 5.72], "O51": [5.18, 5.6, 10.25], "O52": [11.14, 11.73, 2.2], "O53": [4.21, 8.87, 5.6], "O54": [1.23, 9.68, 8.29], "O55": [7.65, 3.42, 0.77], "O57": [8.45, 9.35, 1.37], "O59": [9.08, 4.21, 7.44], "O60": [2.71, 3.47, 8.78], "O61": [6.31, 1.06, 6.55], "O62": [0.03, 0.31, 8.98], "O65": [0.13, 2.11, 3.03], "O66": [6.55, 6.33, 1.37], "O69": [12.31, 2.99, 6.25], "O71": [10.11, 6.34, 3.79], "O72": [10.42, 7.92, 8.11], "O74": [6.79, 5.53, 4.66], "O76": [9.85, 11.2, 8.0], "O77": [3.22, 2.38, 2.68], "O78": [3.0, 7.77, 10.45], "O79": [2.07, 12.03, 2.27], "O80": [3.32, 2.91, 5.8], "O82": [11.61, 5.84, 6.36], "O83": [6.15, 8.3, 3.23], "O84": [4.29, 6.37, 2.84], "O85": [7.36, 8.47, 10.73], "O86": [1.84, 5.97, 12.54], "O87": [3.94, 0.12, 8.89], "O89": [9.55, 5.45, 1.0], "O90": [2.54, 9.01, 2.85], "O91": [9.32, 1.79, 9.82], "O92": [2.32, 12.7, 11.36], "O93": [6.52, 10.78, 4.96], "O94": [5.84, 4.04, 6.89], "O95": [6.64, 7.2, 8.06], "O96": [8.84, 5.32, 10.22], "O97": [11.94, 8.81, 2.16], "O99": [4.8, 8.37, 1.0], "O100": [10.25, 9.78, 10.41], "O101": [1.04, 9.71, 11.42], "O102": [10.92, 7.45, 11.84], "O103": [4.62, -1.56, 11.5], "O104": [9.29, 1.29, 6.33], "Si105": [5.44, 7.3, 2.1]}}, {"charge": "0", "unpaired_electrons": 1, "carriers": "some trapped elsewhere in the film", "formation_energy_in_r2scan_ev": 2.44, "bonds_of_the_added_Si": "O at 1.64, O at 1.66, O at 1.66, O at 1.67 Å", "atoms_with_most_spin": [{"atom": "La31", "spin": 0.23, "from_the_added_atom_angstrom": 5.8, "bonds": "O at 2.35, O at 2.37, O at 2.39, O at 2.58, O at 2.75, O at 2.76 Å"}, {"atom": "La38", "spin": 0.18, "from_the_added_atom_angstrom": 4.6, "bonds": "O at 2.37, O at 2.37, O at 2.38, O at 2.42, O at 2.43 Å"}, {"atom": "La8", "spin": 0.12, "from_the_added_atom_angstrom": 5.1, "bonds": "O at 2.41, O at 2.44, O at 2.48, O at 2.49, O at 2.49, O at 2.49 Å"}], "other_minima": [{"uncorrected_energy_over_this_in_hse06_ev": 0.86, "unpaired_electrons": 1, "carriers": "on or beside the defect"}], "unpaired_electrons_tried_in_either_method": [1], "starts": {"HSE06": 3, "r²SCAN": 23}, "largest_force_ev_per_angstrom": 0.028, "relaxed_positions_of_atoms_that_moved_over_0.15_angstrom": {"La3": [2.75, 10.81, 9.92], "La4": [4.43, 10.06, 3.58], "La6": [10.22, 12.18, 10.18], "La7": [8.08, 4.89, 2.79], "La8": [2.86, 5.43, 10.3], "La9": [1.48, 2.04, 10.16], "La10": [10.59, 7.82, 5.61], "La11": [8.6, 9.15, 8.77], "La13": [8.6, 6.82, 11.96], "La14": [6.4, 7.53, 5.76], "La15": [1.91, 1.33, 4.55], "La16": [4.57, 2.33, 7.77], "La17": [2.12, 7.05, 3.92], "La18": [10.75, 2.14, 7.97], "La19": [7.77, 3.11, 5.84], "La20": [10.57, 10.04, 0.62], "La25": [7.0, 4.92, 8.77], "La27": [12.67, 10.61, 3.59], "La28": [10.01, 3.3, 11.54], "La29": [11.27, 4.32, 4.58], "La30": [8.28, 10.0, 3.65], "La31": [2.67, 8.07, 7.21], "La32": [12.11, 1.03, 1.38], "La33": [1.87, 3.89, 1.44], "La34": [11.4, 6.63, 1.68], "La35": [10.64, 5.6, 8.54], "La38": [5.28, 7.95, 9.77], "La39": [-0.08, 10.81, 6.78], "La41": [2.25, 8.53, 0.53], "O42": [6.53, 15.29, 3.5], "O43": [10.12, 1.0, 12.57], "O44": [6.01, 2.69, 9.73], "O46": [12.94, 5.49, 3.31], "O47": [4.1, 9.5, 8.4], "O48": [10.18, 10.73, 4.91], "O49": [8.38, 8.62, 5.71], "O51": [5.34, 5.61, 10.39], "O52": [11.14, 11.74, 2.18], "O53": [4.23, 8.9, 5.64], "O54": [1.26, 9.67, 8.29], "O55": [7.66, 3.44, 0.77], "O57": [8.44, 9.36, 1.37], "O58": [9.29, 3.19, 3.99], "O59": [9.13, 4.2, 7.43], "O60": [2.72, 3.48, 8.78], "O62": [0.05, 0.31, 8.98], "O63": [3.01, 6.0, 5.7], "O65": [0.09, 2.09, 3.06], "O66": [6.55, 6.35, 1.41], "O69": [12.34, 3.0, 6.26], "O71": [10.1, 6.33, 3.78], "O72": [10.45, 7.93, 8.1], "O74": [6.8, 5.56, 4.68], "O76": [9.89, 11.21, 7.98], "O77": [3.21, 2.41, 2.66], "O78": [3.02, 7.84, 10.45], "O79": [2.07, 12.07, 2.27], "O80": [3.34, 2.93, 5.8], "O82": [11.64, 5.85, 6.34], "O83": [6.15, 8.29, 3.28], "O84": [4.27, 6.38, 2.84], "O85": [7.38, 8.49, 10.73], "O86": [1.85, 5.99, 12.5], "O87": [3.96, 0.17, 8.9], "O89": [9.54, 5.46, 1.0], "O90": [2.54, 9.05, 2.86], "O91": [9.31, 1.79, 9.81], "O93": [6.52, 10.82, 4.96], "O94": [5.88, 4.05, 6.9], "O95": [6.91, 7.25, 8.1], "O96": [8.89, 5.3, 10.24], "O97": [11.94, 8.81, 2.17], "O99": [4.81, 8.41, 1.06], "O100": [10.27, 9.8, 10.41], "O101": [1.05, 9.72, 11.44], "O102": [10.89, 7.46, 11.85], "O103": [4.62, -1.5, 11.52], "O104": [9.29, 1.31, 6.33], "Si105": [5.44, 7.32, 2.13]}}, {"charge": "−1", "unpaired_electrons": 0, "carriers": "on or beside the defect", "lowest_of_the_charges_tried_at_fermi_levels": "above 4.08 eV", "formation_energy_in_r2scan_ev": 5.62, "correction_included_in_hse06_ev": 0.2, "bonds_of_the_added_Si": "O at 1.66, O at 1.70, O at 1.70, La at 3.19 Å", "unpaired_electrons_tried_in_either_method": [0, 2], "starts": {"HSE06": 1, "r²SCAN": 35}, "largest_force_ev_per_angstrom": 0.029, "relaxed_positions_of_atoms_that_moved_over_0.15_angstrom": {"La2": [6.79, 0.78, 10.15], "La3": [2.44, 11.03, 9.65], "La4": [4.48, 9.95, 3.58], "La5": [5.44, 3.63, 12.18], "La7": [8.19, 4.93, 2.74], "La9": [1.53, 2.18, 10.17], "La10": [10.62, 7.73, 5.44], "La12": [3.68, 0.23, 1.01], "La13": [8.73, 6.99, 11.91], "La14": [6.42, 7.48, 5.65], "La16": [4.49, 2.45, 7.86], "La17": [2.71, 6.51, 3.03], "La18": [10.66, 2.15, 8.09], "La19": [7.74, 3.17, 5.89], "La24": [6.53, 10.35, 0.18], "La25": [6.78, 5.12, 8.9], "La28": [10.08, 3.21, 11.69], "La29": [11.29, 4.17, 4.57], "La30": [8.33, 10.05, 3.64], "La31": [2.44, 8.19, 6.74], "La32": [12.11, 0.75, 1.22], "La33": [1.92, 3.36, 1.62], "La34": [11.51, 6.65, 1.78], "La35": [10.58, 5.6, 8.49], "La36": [7.65, 1.3, 1.47], "La37": [1.72, 4.58, 6.82], "La38": [5.01, 8.25, 9.74], "La39": [-0.28, 10.84, 6.69], "La41": [2.68, 9.11, 0.51], "O42": [6.54, 15.15, 3.46], "O43": [10.1, 0.96, 12.66], "O44": [5.99, 3.01, 9.86], "O45": [8.03, 11.85, 11.43], "O46": [12.92, 5.17, 3.19], "O47": [3.81, 9.59, 8.27], "O48": [10.01, 10.94, 5.1], "O49": [8.44, 8.5, 5.67], "O50": [3.62, -0.47, 5.15], "O53": [4.37, 8.94, 5.65], "O55": [7.64, 3.47, 0.81], "O56": [0.59, 8.92, 5.48], "O57": [8.38, 9.45, 1.26], "O59": [9.09, 4.14, 7.52], "O60": [2.66, 3.7, 8.75], "O62": [-0.03, 0.31, 9.03], "O63": [2.97, 6.09, 5.48], "O66": [6.79, 6.54, 1.4], "O67": [6.84, 11.13, 8.32], "O70": [11.47, 3.68, 9.68], "O71": [10.12, 6.09, 3.73], "O72": [10.41, 7.91, 8.06], "O73": [12.09, 3.14, 0.25], "O74": [6.91, 5.41, 4.68], "O77": [3.14, 1.65, 2.76], "O79": [2.11, 11.2, 1.59], "O80": [3.36, 2.94, 5.79], "O82": [11.57, 5.8, 6.3], "O83": [6.5, 8.47, 3.33], "O84": [3.89, 4.54, 2.22], "O86": [2.1, 6.43, 12.91], "O87": [3.52, 0.31, 8.68], "O89": [9.68, 5.49, 0.88], "O90": [2.54, 8.78, 2.98], "O91": [9.0, 1.51, 9.85], "O93": [6.58, 10.9, 5.03], "O94": [5.87, 4.16, 7.01], "O95": [6.52, 7.4, 8.02], "O96": [8.79, 5.71, 10.05], "O97": [11.22, 8.75, 2.77], "O98": [3.13, 3.49, 11.64], "O99": [4.96, 8.56, 1.24], "O101": [0.36, 10.55, 11.16], "O103": [4.21, -2.15, 11.66], "O104": [9.3, 1.35, 6.39], "Si105": [5.68, 7.42, 2.28]}}]}